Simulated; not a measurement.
{"formula": "Zr3Ti4", "space_group": "P6_3/m", "property": "electric field gradients and quadrupole couplings", "method": {"name": "r²SCAN", "program": "dft", "known_error": "In our tests on 74 crystals, 83 quadrupole couplings of various elements lay typically 10% from the measured ones, and within 25% four times in five, though small ones can be far off."}, "notes": ["The gradients are for atoms at rest. Vzz is the tensor's principal value of largest size. A coupling is the size of eQVzz/h, for the isotope's tabulated quadrupole moment Q (Stone, IAEA, INDC(NDS)-0833, 2021). A site's number counts its element's sites in the structure's order."], "caution": "Some of these results are doubtful; see the notes after them.", "values": {"sites": {"Zr": {"Vzz_1e21_V_per_m2": 7.63, "asymmetry": 0.12, "isotope": "91Zr", "quadrupole_coupling_size_MHz": 32.5, "highest_NQR_line_MHz": 9.71}, "Ti1": {"Vzz_1e21_V_per_m2": -1.08, "asymmetry": 0.0, "Vzz_axis": "along c", "isotope": "49Ti", "quadrupole_coupling_size_MHz": 6.45, "highest_NQR_line_MHz": 1.38}, "Ti2": {"Vzz_1e21_V_per_m2": -3.15, "asymmetry": 0.09, "Vzz_axis": "at right angles to c (towards a neighbouring Ti)", "isotope": "49Ti", "quadrupole_coupling_size_MHz": 18.8, "highest_NQR_line_MHz": 4.03}}}, "structure": {"cell": {"a": 8.212, "c": 4.779}, "sites": [["Zr", "6h", 0.061, 0.2589, 0.25], ["Ti", "2c", "1/3", "2/3", 0.25], ["Ti", "6h", 0.5038, 0.3965, 0.25]], "relaxed_in": "r²SCAN", "starting_structure": "a calculated one from the Open Quantum Materials Database"}, "ground_state": {"method": "r²SCAN", "program": "dft", "energy_above_hull_meV_per_atom": 55, "magnetic_order": "none"}, "notes_on_the_results": {"notes": ["At Zr, a coarser mesh of k-points may change the gradient by up to a quarter, or by 0.04 × 10²¹ V/m² where it is small."]}, "run_times": {"this_property": ["r²SCAN single point with electric field gradients, 2 runs (14 atoms): 5 s (396 k-points) and 9 s (832 k-points) on 16 vCPUs (AMD EPYC)."]}}